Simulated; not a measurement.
{"formula": "La2PtZn4Ga3", "space_group": "P-4m2", "property": "relaxed structure and formation energy", "method": {"name": "r²SCAN", "program": "dft", "known_error": "On alloys and other crystals with few anions or none in our tests, it missed measured formation enthalpies by 0.05 eV per atom and volumes by 1.5% on average. Its competing phases and elements may have used any of our builds. Put on one zero, their energies agreed within 0.13 meV per atom in nine of ten, but about one magnetic run in fifty ended in another state."}, "notes": ["A learned potential took the relaxation's first steps, and DFT finished it. No distortion of lower symmetry was looked for, except any that an order of spins or orbitals brings, so the crystal may be unstable against one.", "The values with spin–orbit coupling rest on a further run, with no atom moved. All the others leave it out.", "The hull is built from a list of measured and predicted phases of these elements, in the same method. Most of those were relaxed by a learned potential and then loosely by DFT, which in a few left the potential's cell as it was.", "In our tests the cohesive energies of 22 transition metals missed by 0.4 eV per atom on average, and a compound carries its elements' errors in proportion.", "The states at the Fermi level are averaged over about 0.1 eV.", "A label such as Zn1 counts that element's sites, in the structure's order.", "The formation energy is relative to double hcp La, fcc Pt, hcp Zn and α-Ga.", "Our list of phases has no other structure of this formula, so none was compared."], "values": {"formation_energy_eV_per_atom": -0.621, "energy_above_hull_meV_per_atom": 58, "cohesive_energy_eV_per_atom": 3.42, "band_gap_eV": 0.0, "states_at_fermi_level_per_eV_per_atom": 0.53, "unenhanced_sommerfeld_coefficient_mJ_per_K2_per_mol_of_atoms": 1.24, "density_g_per_cm3": 8.06, "volume_Å3_per_atom": 19.45, "magnetic_order": "none", "formation_energy_with_spin_orbit_eV_per_atom": -0.616, "band_gap_with_spin_orbit_eV": 0.0, "states_at_fermi_level_with_spin_orbit_per_eV_per_atom": 0.52, "dimensions_of_bonding": 3, "is_polar": false, "nearest_neighbours_Å": {"Zn–Ga": 2.47, "Pt–Zn": 2.54, "La–Zn": 3.31}, "neighbours": {"La": "8 Zn (4 at 3.31 and 4 at 3.40 Å), 6 Ga (4 at 3.32 and 2 at 3.34 Å) and 2 Pt at 3.34 Å", "Pt": "4 Zn at 2.54 Å, 4 Ga at 3.07 Å and 4 La at 3.34 Å [distorted cuboctahedron]", "Zn1 and Zn2": "4 Ga at 2.56 Å, 4 Zn at 3.07 Å and 4 La at 3.40 Å [distorted cuboctahedron]", "Zn3": "3 Ga (1 at 2.47 and 2 at 2.54 Å), 2 Pt at 2.54 Å and 4 La at 3.31 Å", "Ga1": "4 Zn at 2.54 Å, 4 Pt at 3.07 Å and 4 La at 3.34 Å [distorted cuboctahedron]", "Ga2": "5 Zn (1 at 2.47 and 4 at 2.56 Å) and 4 La at 3.32 Å"}, "lowest_mixture_of_other_formulas": [{"formula": "LaZn2Ga2", "space_group": "I4/mmm", "share_of_atoms": 0.667, "formation_energy_eV_per_atom": -0.59, "structure_is_from": "Alexandria"}, {"formula": "LaPt2Zn4", "space_group": "P4_2/mnm", "share_of_atoms": 0.175, "formation_energy_eV_per_atom": -0.74, "structure_is_from": "Alexandria"}, {"formula": "La3Pt4Zn4", "space_group": "Immm", "share_of_atoms": 0.092, "formation_energy_eV_per_atom": -0.963, "structure_is_from": "the Materials Project"}, {"formula": "LaPtGa2", "space_group": "Cmcm", "share_of_atoms": 0.067, "formation_energy_eV_per_atom": -1.013, "structure_is_by_analogy": true}], "energy_above_that_mixture_meV_per_atom": 58}, "structure": {"cell": {"a": 4.345, "c": 10.304}, "sites": [["La", "2g", 0, 0.5, 0.2464], ["Pt", "1a", 0, 0, 0], ["Zn", "1c", 0.5, 0.5, 0.5], ["Zn", "1d", 0, 0, 0.5], ["Zn", "2g", 0, 0.5, 0.872], ["Ga", "1b", 0.5, 0.5, 0], ["Ga", "2g", 0, 0.5, 0.6323]], "relaxed_in": "r²SCAN", "before_relaxation": {"source": "a calculated one from the Alexandria database", "space_group": "P-4m2", "cell": {"a": 4.327, "c": 10.594}, "sites": [["La", "2g", 0, 0.5, 0.2454], ["Pt", "1a", 0, 0, 0], ["Zn", "1c", 0.5, 0.5, 0.5], ["Zn", "1d", 0, 0, 0.5], ["Zn", "2g", 0, 0.5, 0.8676], ["Ga", "1b", 0.5, 0.5, 0], ["Ga", "2g", 0, 0.5, 0.6334]]}}, "notes_on_the_results": {"notes": ["No lower state came from starting with parallel or opposed spins."]}, "run_times": {"relaxation_and_ground_state": ["The learned potential PET-MAD, first guess at the structure, which DFT may not use (10 atoms): 13 s on 4 vCPUs (AMD EPYC).", "r²SCAN single point, 8 runs (10 atoms): from 10 s (192 k-points, light settings) to 35 s (192 k-points, spin-polarised, light settings) on 4 vCPUs (AMD EPYC), summing to 2.9 min.", "r²SCAN single point, 4 runs (20 atoms, spin-polarised, light settings): from 15 s (98 k-points) to 28 s (96 k-points) on 16 vCPUs (AMD EPYC), summing to 82 s.", "r²SCAN relaxation (10 atoms, 196 k-points, 6 steps): 45 s on 4 vCPUs (AMD EPYC).", "r²SCAN single point with band energies (10 atoms, 256 k-points, bands at 115 k-points): 14 s on 16 vCPUs (AMD EPYC).", "r²SCAN single point with density of states (10 atoms, 147 k-points, 1,176-point k-mesh for the density of states): 14 s on 16 vCPUs (AMD EPYC).", "r²SCAN+SOC single point with density of states (10 atoms, 147 k-points, 1,176-point k-mesh for the density of states): 35 s on 16 vCPUs (AMD EPYC).", "Together these used 54 vCPU-minutes."]}}